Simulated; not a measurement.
{"fragment": "cyclo[CCH2CH2CHCCH2CH2CH]", "formula": "C8H10", "face": "Ir(111)", "about": "Part of a network of reactions for the thermal atomic layer deposition of Ir on itself. The slab was cut from the crystal at rev-vdW-DF2's lattice (a = 3.859 Å), and is 11.1 Å thick, with its lowest 67% of atoms held. In rev-vdW-DF2's tests of this slab with Cl, CO and an adatom, a finer k-mesh than the energies' moved an energy of adsorption by up to 0.02 eV (1.0%), a wider cell (where the site was the same) by 0.05 eV (2.3%), and more held layers by 0.06 eV (2.9%), where the percentages are of those energies' mean size.", "method": "Plane-wave PAW DFT. rev-vdW-DF2 made the structures and vibrations, from starts that learned potentials proposed, and r²SCAN+rVV10, optB88-vdW and RPBE are single points on those structures. optB88-vdW is close kin to rev-vdW-DF2, so their agreement shows little, and RPBE has no dispersion, so it binds large fragments too weakly. A star marks what is adsorbed. Each fragment is alone in its cell on a clean face, where a film that grows is crowded and rough. Energies are electronic, with no zero-point energy unless they say so. The slab is Ir96, with its lowest 64 atoms held, in a cell of 1.03 nm² by 27.5 Å, with a dipole correction. Its k-mesh is 2×2 shifted for structures and 3×3 shifted for energies, which are extrapolated from a Gaussian smearing of 0.2 eV. Each energy had a search for lower electronic states. rev-vdW-DF2's also tested for a magnet, and the other methods have spin only where it found one. Free molecules and solids were relaxed in rev-vdW-DF2 too, in cells and meshes of their own, and each method has one cutoff for them and the slab. Atoms count as bonded within 1.22 times the sum of their covalent radii plus 0.1 Å, and hollows of different stacking aren't told apart. Wavenumbers are with the slab held still, so by the reduced mass the stretch of a bond to one of its atoms is too low, by up to about half where that atom is much the lighter.", "search": "The learned potential PET-MAD relaxed 112 starts, which were made by docking it at random sites. It then tried 96 changes to the lowest. Another learned potential relaxed 144 more starts. DFT relaxed 3 of the proposed structures.", "known_errors": ["Against 9 binding energies of H, O and small molecules on Ru, Rh and Ir, derived from measurements, the mean absolute error was 0.33 eV (29% of the mean size) in rev-vdW-DF2, 0.49 (43%) in r²SCAN+rVV10, 0.33 (29%) in optB88-vdW and 0.29 (25%) in RPBE. In rev-vdW-DF2, all of them were too strong. RPBE's error is mostly that of NH₃ and two alkanes, which it binds too weakly or not at all. In rev-vdW-DF2, 7 differences between them of over 0.2 eV (0.61 on average) were 25% off, and 100% had the right sign. So rev-vdW-DF2 missed our pass mark (0.2 eV and 25%, with differences under 50% off and 85% right in sign). Trends between faces are barely tested. No measured case had a halogen, a precursor or a large ligand, or was on Mo or a compound.", "A random 75 early fragments were searched again, about three times as hard and from another seed. In rev-vdW-DF2 that found a state over 0.1 eV lower (3% of a mean formation energy) in 6 of them, by at most 0.8 eV. The larger ones among them had had about 50 to 65 starts on PET-MAD, where later ones have 112."], "first_starts_that_became_something_else_on_PET-MAD": {"cyclo[CCCH2CH2CCHCH2CH2]* + H*": 3, "[CH]1[CH2][CH2][C]2[CH][CH2][CH2][C]12*": 3, "[C]1[CH2][CH2][C]2[CH][CH2][CH2][C]12* + H*": 1}, "formation_energy_eV": {"reaction": "8 CH4(g) → cyclo[CCH2CH2CHCCH2CH2CH]* + 11 H2(g)", "rev-vdW-DF2": 6.22, "r²SCAN+rVV10": 6.88, "optB88-vdW": 6.39, "RPBE": 9.46, "range": "3.24 eV, 45% of their mean size (0.66 eV without RPBE)", "signs": "agree"}, "in_rev-vdW-DF2": {"bonded": "C to 2 Ir (×2); C to 1 Ir (×2)", "bonds_to_the_slab_Å": {"C1–Ir(s)": [2.07, 2.11], "C2–Ir(s)": [2.19], "C10–Ir(s)": [2.06, 2.11], "C11–Ir(s)": [2.19]}, "own_bonds_Å": {"C1–C2": 1.49, "C2–C4": 1.53, "C4–C7": 1.54, "C7–C10": 1.52, "C10–C11": 1.49, "C11–C13": 1.53, "C1–C16": 1.52, "C13–C16": 1.54}, "bader_charge_e": -0.35, "bader_charges_e": {"C1": -0.21, "C2": -0.08, "C4": 0.04, "C7": 0.02, "C10": -0.21, "C11": -0.08, "C13": 0.04, "C16": 0.02}, "work_function_eV": {"clean": 5.75, "with_it": 4.49}, "d_band_centre_of_the_bonded_atoms_when_clean_eV": -2.13, "largest_move_of_a_slab_atom_Å": 0.17, "wavenumbers_cm-1": "131 184 188 226 237 266 270 346 372 402 448 472 529 574 652 654 770 783 808 837 850 926 940 951 967 985 1012 1057 1088 1115 1137 1146 1168 1190 1217 1231 1247 1252 1303 1310 1389 1390 1410 1426 2562 2598 2888 2893 2904 2908 2918 2919 2959 2965", "poses_and_their_eV_above_it_on_the_structures_mesh": [["C to 2 Ir (×2); C to 1 Ir (×2)", 0.0], ["C to 2 Ir (×2); C to 1 Ir (×2)", 0.24], ["C to 2 Ir; C to 1 Ir (×3)", 0.52]], "structure_Å": "C1 0.00 0.00 1.67; C2 1.28 0.59 2.14; H3 1.15 1.57 2.63; C4 2.05 -0.34 3.09; H5 1.45 -0.40 4.02; H6 3.01 0.13 3.37; C7 2.35 -1.76 2.58; H8 3.34 -1.71 2.04; H9 2.58 -2.43 3.44; C10 1.35 -2.45 1.67; C11 0.06 -3.04 2.14; H12 0.19 -4.03 2.61; C13 -0.71 -2.12 3.09; H14 -1.66 -2.59 3.36; H15 -0.11 -2.06 4.01; C16 -1.00 -0.68 2.59; H17 -2.00 -0.73 2.06; H18 -1.21 -0.02 3.46; Ir(s) 0.68 -1.22 0.09; Ir(s) -0.70 1.12 0.08; Ir(s) 2.06 1.13 0.17; Ir(s) 2.04 -3.57 0.08; Ir(s) -0.73 -3.59 0.17"}, "run_times": ["a search for a fragment's poses with the learned potential PET-MAD (114 atoms): 779 s on 16 vCPUs (AMD EPYC).", "relaxations with a learned potential, and not DFT (114 atoms): 31 s on one shared H100.", "rev-vdW-DF2 relaxation of a slab, 4 runs (96 to 114 atoms): 58 to 175 s each on 16 vCPUs (AMD EPYC).", "rev-vdW-DF2 single point on a slab, with a search for lower electronic states, 3 runs (96 to 114 atoms): 30 to 754 s each on 16 vCPUs (AMD EPYC).", "r²SCAN+rVV10 single point on a slab, with a search for lower electronic states, 2 runs (96 to 114 atoms): 206 to 332 s each on 16 vCPUs (AMD EPYC).", "optB88-vdW single point on a slab, with a search for lower electronic states, 2 runs (96 to 114 atoms): 52 to 109 s each on 16 vCPUs (AMD EPYC).", "RPBE single point on a slab, with a search for lower electronic states, 2 runs (96 to 114 atoms): 39 to 93 s each on 16 vCPUs (AMD EPYC).", "rev-vdW-DF2 force constants of an adsorbate by finite differences in the DFT code, 3 runs (114 atoms): 961 to 1,158 s each on 16 vCPUs (AMD EPYC)."]}